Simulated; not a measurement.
{"reaction": "WCl5 + H2 → WHCl4 + HCl", "what": "Exchange of Cl in tungsten pentachloride with H2, in the gas", "about": "Each species is calculated as one uncharged molecule in vacuum, in its lowest form found, whatever its form in a real solid, liquid or vapour. Molecules are chosen to fill series, and some have never been made.", "series": ["Exchange of Cl in MCl5 with H2, in the gas", "Exchange of X in WX5 with H2, in the gas", "Exchange of Cl in WCl5 with a co-reactant, in the gas"], "method": {"program": "The DFT code, in Gaussian basis sets, with all electrons and scalar relativity (X2C).", "structures": "Shapes, conformers and spins were searched with the learned potential OrbMol-v2. The lowest few of each spin were then relaxed in PBE0-D3(BJ), which also gave the harmonic vibrations. That used x2c-TZVPPall on C and H, and the energies' basis on other atoms.", "energies": "Single points on those structures, each with a search for lower electronic states, in x2c-TZVPPall (quadruple zeta from K on) with added diffuse functions, and with no counterpoise correction. Open shells are unrestricted, and so is a singlet where that lowers it. Each species has the spin that is lowest in ωB97M-V, which is the main method. ωB97M(2) is a double hybrid. Its second-order term can fail badly for a partly filled d shell, above all in the first row.", "CCSD(T)": "On restricted Hartree–Fock orbitals, in x2c-TZVPPall, plus MP2's change on going to x2c-QZVPPall with added diffuse functions. Hf to Hg instead have cc-pwCVTZ-PP and cc-pwCVQZ-PP, with core potentials. The valence is correlated, with any shells just under it, and the rest is frozen. It isn't extrapolated to a complete basis.", "thermal_terms": "An ideal gas at 1 bar, of rigid rotors with PBE0-D3(BJ)'s unscaled harmonic vibrations. The entropy of modes under about 100 cm⁻¹ is damped by Grimme's formula. Only one conformer counts, so entropies and free energies of floppy molecules are rough. All the methods share these terms, and the spin–orbit shift.", "charges_and_bond_orders": "Intrinsic charges and spin populations come from the DFT code's own form of intrinsic atomic orbitals, and bond orders are Wiberg–Mayer indices in similar orbitals.", "spin_orbit_coupling": "Its shift is that of self-consistent two-component PBE0, in a triple-zeta basis with spin–orbit core potentials on heavy atoms. A light degenerate radical has its first-order lowering instead, and a free F, Cl or Br atom has its hydride's shift plus that lowering (an atom's from the DFT code's built-in PBE atom)."}, "check_against_measurements": "This reaction counts as unchecked, as the check had too few cases like it. On 30 measured exchange enthalpies (nearly all the mean, per ligand, of replacing all of a centre's halides, methyls or hydrides with HF or water), ωB97M-V is off by a mean of 5 kJ/mol (11%), and passes the marks that were set beforehand.", "check_of_the_search": "Of 139 random reactions that were searched again, with 2.5 times the effort and other random starts, 0 of 263 species and 2 of 32 saddles came out over 4 kJ/mol lower. The largest fall in a barrier was 41 kJ/mol (13%). The reaction enthalpies moved by a mean of 0.1 kJ/mol (0.04%). That leaves out 1 whose repeat hadn't ended.", "doubts": ["WCl5 has a degenerate ground state, whose spin–orbit lowering (about 13 kJ/mol to first order) is treated only roughly, and may be missed in part or wholly. Every method shares that error."], "products_less_reactants": {"enthalpy_at_298_K_kJ_per_mol": {"ωB97M-V": 73.1, "PBE0-D3(BJ)": 77.6, "r²SCAN-D4": 89.9, "ωB97M(2)": 80.3, "CCSD(T)": 77.3}, "agreement": "The 5 values agree on its sign. They span 17 kJ/mol, or 23% of ωB97M-V's.", "its_parts_kJ_per_mol": {"ωB97M-V electronic energy": 63.2, "spin–orbit shift": 4.3, "PBE0-D3(BJ) zero-point energy": 9.1, "heating to 298 K": -3.5}, "PBE0-D3(BJ)_entropy_at_298_K_J_per_mol_K": 45, "ωB97M-V_Gibbs_energy_at_1_bar_kJ_per_mol": {"298 K": 60, "500 K": 51, "700 K": 43}, "D3(BJ)_dispersion's_part_of_PBE0's_value_kJ_per_mol": 6.7}, "barrier": {"path": "One step, in the reactant's spin, in which one molecule of the co-reactant binds to the centre, and passes a hydrogen to the leaving ligand's donor atom. No other mechanism was searched, and one may be faster.", "search": "It's the lowest found in 16 tries with the learned potential OrbMol-v2, refined in PBE0-D3(BJ). It was followed downhill to both sides in PBE0-D3(BJ) too.", "check_against_measurements": "This kind of step is unchecked, as the check had no such case. A check on 9 measured activation energies (of β-hydride elimination from alkyls of B, Al and Ga, and of the decay of SiH4, Si2H6 and GeH4) missed its marks, as only 5 gave a saddle in PBE0. With ωB97M-V added for such saddles, 9 of the same cases give one, and ωB97M-V is off by a mean of 10 kJ/mol (6.3%), and most on Si2H6, whose saddle lies under its products. Its changes between like molecules are 83% off, and too few are clear for a verdict.", "from_the_separate_reactants_to_the_saddle_without_tunnelling": {"enthalpy_at_298_K_kJ_per_mol": {"ωB97M-V": 109.5, "PBE0-D3(BJ)": 96.5, "r²SCAN-D4": 102.6, "ωB97M(2)": 109.2, "CCSD(T)": 110.6}, "agreement": "The 5 values agree on its sign. They span 14 kJ/mol, or 13% of ωB97M-V's.", "its_parts_kJ_per_mol": {"ωB97M-V electronic energy": 95.9, "spin–orbit shift": 6.0, "PBE0-D3(BJ) zero-point energy": 15.9, "heating to 298 K": -8.3}, "PBE0-D3(BJ)_entropy_at_298_K_J_per_mol_K": -113, "ωB97M-V_Gibbs_energy_at_1_bar_kJ_per_mol": {"298 K": 143, "500 K": 167, "700 K": 192}, "D3(BJ)_dispersion's_part_of_PBE0's_value_kJ_per_mol": -6.2}, "saddle_in_PBE0-D3(BJ)": {"imaginary_wavenumber_cm⁻¹": 389, "breaking": [{"bond": "H–H", "length_Å": 0.963, "order": 0.39}, {"bond": "W–Cl", "length_Å": 2.602, "order": 0.43}], "forming": [{"bond": "Cl–H", "length_Å": 1.585, "order": 0.4}, {"bond": "W–H", "length_Å": 1.833, "order": 0.4}], "moving_hydrogen's_intrinsic_charge_e": 0.18, "centre's_intrinsic_charge_e": 1.16, "atoms_Å": "W 0.000 0.000 0.000; Cl -0.653 0.118 -2.516; Cl 0.552 -0.053 2.186; Cl -2.192 -0.055 0.621; Cl 1.875 1.241 -0.375; Cl 0.516 -2.071 -0.588; H -0.649 1.632 -0.526; H -0.738 1.241 -1.401"}}, "repeat_with_ωB97M-V's_structures": {"barrier": {"enthalpy_at_298_K_kJ_per_mol": {"ωB97M-V": 104.5, "PBE0-D3(BJ)": 91.7, "r²SCAN-D4": 97.6, "ωB97M(2)": 104.3}, "change_from_the_first_kJ_per_mol": {"ωB97M-V electronic energy": 0.0, "zero-point energy": -5.2}}}, "rates": {"method": "Transition-state theory for this one path, with no tunnelling or recrossing, for a free precursor molecule in 100 Pa of the co-reactant. It's capped where the step or its reverse would outrun the collisions of hard spheres 5 Å across. It's the forward rate alone, in the high-pressure limit, so a small molecule at a reactor's pressure can be far slower, and a surface far faster. The rates aren't checked against measurements, and an error of 10 kJ/mol changes one 8-fold at 300 °C. The methods share their entropies, whose error can be tenfold too, and isn't in the spread.", "200 °C": {"log10_of_the_rate_per_s": {"ωB97M-V": -8.1, "PBE0-D3(BJ)": -6.7, "r²SCAN-D4": -7.3, "ωB97M(2)": -8.1, "CCSD(T)": -8.2}, "spread_across_methods_in_powers_of_ten": 1.6, "in_ωB97M-V": {"set_by": "the saddle", "ΔH_kJ_per_mol": 106, "log10_of_the_prefactor_of_exp(−ΔH/RT)_per_s": 3.6}}, "300 °C": {"log10_of_the_rate_per_s": {"ωB97M-V": -6.0, "PBE0-D3(BJ)": -4.8, "r²SCAN-D4": -5.3, "ωB97M(2)": -5.9, "CCSD(T)": -6.1}, "spread_across_methods_in_powers_of_ten": 1.3, "in_ωB97M-V": {"set_by": "the saddle", "ΔH_kJ_per_mol": 105, "log10_of_the_prefactor_of_exp(−ΔH/RT)_per_s": 3.6}}, "400 °C": {"log10_of_the_rate_per_s": {"ωB97M-V": -4.5, "PBE0-D3(BJ)": -3.5, "r²SCAN-D4": -3.9, "ωB97M(2)": -4.5, "CCSD(T)": -4.6}, "spread_across_methods_in_powers_of_ten": 1.1, "in_ωB97M-V": {"set_by": "the saddle", "ΔH_kJ_per_mol": 104, "log10_of_the_prefactor_of_exp(−ΔH/RT)_per_s": 3.6}}}, "species": [{"species": "WCl5", "name": "tungsten pentachloride", "formula": "Cl5W", "spin": "doublet", "⟨S²⟩_in_ωB97M-V": 0.755, "starts_relaxed": {"by the learned potential": 16, "by DFT, until clearly higher": 6}, "in_PBE0-D3(BJ)": {"bonds_to_the_centre": [{"ligand": "Cl", "count": 2, "distances_Å": {"W–Cl": 2.3}, "bond_order": 0.88, "relaxed_force_constant_N_per_m": 226, "ligand's_intrinsic_charge_e": -0.32}, {"ligand": "Cl", "count": 2, "distances_Å": {"W–Cl": 2.233}, "bond_order": 1.04, "relaxed_force_constant_N_per_m": 250, "ligand's_intrinsic_charge_e": -0.21}, {"ligand": "Cl", "count": 1, "distances_Å": {"W–Cl": 2.219}, "bond_order": 1.07, "relaxed_force_constant_N_per_m": 264, "ligand's_intrinsic_charge_e": -0.18}], "angles_degrees": {"Cl–W–Cl": [89, 91, 116, 122, 177]}, "centre's_charge_e": {"intrinsic": 1.24, "Bader": 2.3}, "centre's_intrinsic_spin_population": 0.86, "dipole_moment_D": 0.67, "highest_filled_level_eV": -6.97, "orbital_gap_eV": 2.32, "zero_point_energy_kJ_per_mol": 17.0, "entropy_at_298_K_J_per_mol_K": 407, "strongest_harmonic_infrared_bands_[cm⁻¹,km/mol]": [[120, 22], [369, 156], [397, 149], [417, 9], [426, 81]], "atoms_Å": "W 0.000 0.000 0.000; Cl 0.737 0.326 -2.154; Cl -2.106 0.159 -0.725; Cl -0.787 -0.233 2.148; Cl 1.057 -1.947 0.122; Cl 0.979 1.917 0.596"}}, {"species": "H2", "name": "hydrogen", "formula": "H2", "smiles": "[H][H]", "spin": "singlet"}, {"species": "WHCl4", "name": "tetrachlorohydridotungsten", "formula": "HCl4W", "spin": "doublet", "⟨S²⟩_in_ωB97M-V": 0.755, "starts_relaxed": {"by the learned potential": 16, "by DFT, until clearly higher": 5}, "in_PBE0-D3(BJ)": {"bonds_to_the_centre": [{"ligand": "H", "count": 1, "distances_Å": {"W–H": 1.673}, "bond_order": 0.82, "relaxed_force_constant_N_per_m": 254, "ligand's_intrinsic_charge_e": -0.1}, {"ligand": "Cl", "count": 1, "distances_Å": {"W–Cl": 2.241}, "bond_order": 1.02, "relaxed_force_constant_N_per_m": 243, "ligand's_intrinsic_charge_e": -0.25}, {"ligand": "Cl", "count": 2, "distances_Å": {"W–Cl": 2.272}, "bond_order": 0.95, "relaxed_force_constant_N_per_m": 245, "ligand's_intrinsic_charge_e": -0.29}, {"ligand": "Cl", "count": 1, "distances_Å": {"W–Cl": 2.211}, "bond_order": 1.07, "relaxed_force_constant_N_per_m": 276, "ligand's_intrinsic_charge_e": -0.21}], "angles_degrees": {"Cl–W–Cl": [93, 101, 118, 151], "Cl–W–H": [76, 120, 122]}, "centre's_charge_e": {"intrinsic": 1.14, "Bader": 2.13}, "centre's_intrinsic_spin_population": 0.87, "dipole_moment_D": 0.98, "highest_filled_level_eV": -6.57, "orbital_gap_eV": 2.64, "zero_point_energy_kJ_per_mol": 34.5, "entropy_at_298_K_J_per_mol_K": 396, "strongest_harmonic_infrared_bands_[cm⁻¹,km/mol]": [[110, 10], [378, 167], [393, 76], [421, 24], [2100, 37]], "atoms_Å": "W 0.000 0.000 0.000; H 1.324 0.849 0.571; Cl -0.870 0.358 -2.035; Cl -0.911 1.898 0.855; Cl -0.956 -1.540 1.266; Cl 1.773 -1.153 -0.831"}}, {"species": "HCl", "name": "hydrogen chloride", "formula": "HCl", "smiles": "Cl", "spin": "singlet"}], "run_times": ["search over shapes, conformers and spins, with the learned potential OrbMol-v2, 4 runs (2 to 6 atoms): 9 to 16 s each on 4 vCPUs (AMD EPYC).", "PBE0-D3(BJ) relaxations and vibrations, in the DFT code, 4 runs (2 to 6 atoms): 3 to 2,601 s each on 4 vCPUs (AMD EPYC).", "single points in four functionals, with PBE0's charges and bond orders, in the DFT code, 6 runs (2 to 6 atoms): 7 to 348 s each on 4 vCPUs (AMD EPYC, Intel Xeon).", "PBE0 single points without and with spin–orbit coupling, in the DFT code, 5 runs (2 to 8 atoms): 3 to 152 s each on 4 vCPUs (AMD EPYC).", "CCSD(T) in a triple-zeta basis, and MP2 in a quadruple-zeta one, in the DFT code, 3 runs (6 to 8 atoms): 511 to 1,137 s each on 16 vCPUs (AMD EPYC).", "CCSD(T) in a triple-zeta basis, and MP2 in a quadruple-zeta one, in the DFT code, 2 runs (2 atoms): 3 s each on 4 vCPUs (AMD EPYC).", "search for the saddle point, with the learned potential OrbMol-v2 (8 atoms): 83 s on 4 vCPUs (AMD EPYC).", "PBE0-D3(BJ) saddle search and vibrations, in the DFT code (8 atoms): 1,072 s on 8 vCPUs (AMD EPYC).", "single points in four functionals, with PBE0's charges and bond orders, in the DFT code, 2 runs (8 atoms): 138 to 179 s each on 8 vCPUs (AMD EPYC).", "ωB97M-V saddle search, relaxations and vibrations, in the DFT code (8 atoms): 6,008 s on 8 vCPUs (Intel Xeon)."]}